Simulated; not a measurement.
{"formula": "YSc3Cu2", "space_group": "Pmc2_1", "property": "Bader charges", "method": {"name": "r²SCAN, with Bader's analysis of the density", "program": "our DFT code", "known_error": "In our tests on over 100 crystals, our DFT code's and VASP's mean charges of an element differed by 0.01 e in the median, and by about 0.3 e at most, in perchlorates, where our DFT code's match a calculation with all the electrons."}, "notes": ["Sites are numbered by element in the order of the structure's list, and are given only where an element's atoms differ by 0.05 e or more.", "A Bader charge is not an oxidation state: in a salt it's usually smaller, and in an alloy it also counts how the atoms share the space.", "Our own script averages the atoms' charges, and gives any maximum of the density on a bond between two like atoms of a non-metal or metalloid to those atoms.", "Electrons between the atoms, as in an electride, count as an atom's unless the density has a maximum there.", "The remaining notes are on the crystal's structure and ground state.", "r²SCAN can give a metal moments that are too large, or that the real one lacks, and can choose the wrong order."], "caution": "The crystal's structure or ground state is in some doubt; see the notes after the results.", "values": {"mean_charges_e": {"Y": 1.3, "Sc": 1.17, "Cu": -2.41}, "charges_of_unlike_sites_e": {"Sc1": 1.16, "Sc2": 1.08, "Sc3": 1.27, "Cu1": -2.46, "Cu2": -2.35}, "mean_basin_volumes_Å3": {"Y": 19.1, "Sc": 15.4, "Cu": 31.6}}, "structure": {"cell": {"a": 3.48, "b": 9.02, "c": 8.187}, "sites": [["Y", "2a", 0, 0.0845, 0], ["Sc", "2a", 0, 0.3011, 0.3541], ["Sc", "2b", 0.5, 0.2156, 0.6713], ["Sc", "2b", 0.5, 0.4246, 0.026], ["Cu", "2a", 0, 0.42, 0.7407], ["Cu", "2b", 0.5, 0.089, 0.2903]], "relaxed_in": "r²SCAN", "starting_structure": "a calculated one from the Alexandria database"}, "ground_state": {"method": "r²SCAN", "program": "our DFT code", "energy_above_hull_meV_per_atom": 62, "magnetic_order": "ferromagnetic", "kind_of_order_is_decided_in_this_method": false}, "notes_on_the_results": {"notes": ["The remaining notes are on the crystal's structure and ground state.", "The magnetic order is undecided, since the lowest states are too close to rank with confidence."]}, "run_times": {"this_property": ["Our DFT code, r²SCAN single point with Bader charges (12 atoms, 352 k-points, spin-polarised): 2.8 min on 16 vCPUs (Intel Xeon)."]}}